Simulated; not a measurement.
{"formula": "K2Pt(NO2)3Cl3", "space_group": "P2_1/m", "property": "Bader charges", "method": {"name": "r²SCAN, with Bader's analysis of the density", "program": "our DFT code", "known_error": "In our tests on over 100 crystals, our DFT code's and VASP's mean charges of an element differed by 0.01 e in the median, and by about 0.3 e at most, in perchlorates, where our DFT code's match a calculation with all the electrons."}, "notes": ["A Bader charge is not an oxidation state: in a salt it's usually smaller, and in an alloy it also counts how the atoms share the space.", "Our own script averages the atoms' charges, and gives any maximum of the density on a bond between two like atoms of a non-metal or metalloid to those atoms.", "The values leave out spin–orbit coupling.", "The remaining notes are on the crystal's structure and ground state.", "In our tests on compounds of Rh, Ir, Pd, Pt or Au with oxygen or a halogen, the gap in r²SCAN was typically 30 to 50% narrower than HSE06's, which may itself be too wide."], "structure": {"cell": {"a": 6.545, "b": 7.608, "c": 10.96, "beta": 100.12}, "sites": [["K", "2e", 0.1193, 0.25, 0.1151], ["K", "2e", 0.7048, 0.25, 0.463], ["Pt", "2e", 0.393, 0.25, 0.755], ["N", "2e", 0.5726, 0.25, 0.9316], ["N", "4f", 0.1995, 0.0559, 0.8005], ["Cl", "2e", 0.2058, 0.25, 0.5477], ["Cl", "4f", 0.3867, 0.5273, 0.3027], ["O", "2e", 0.4917, 0.25, 0.0237], ["O", "2e", 0.7589, 0.25, 0.9348], ["O", "4f", 0.1411, 0.0628, 0.9], ["O", "4f", 0.1477, 0.5611, 0.7255]], "relaxed_in": "r²SCAN", "starting_structure": "a calculated one from the Materials Project"}, "values": {"mean_charges_e": {"K": 0.9, "Pt": 1.14, "N": 0.53, "Cl": -0.53, "O": -0.49}, "mean_basin_volumes_Å3": {"K": 20.5, "Pt": 14.5, "N": 7.6, "Cl": 31.9, "O": 15.5}}, "ground_state": {"method": "r²SCAN", "program": "our DFT code", "energy_above_hull_meV_per_atom": 5, "magnetic_order": "none"}, "run_times": {"this_property": ["Our DFT code, r²SCAN single point with Bader charges (30 atoms, 80 k-points): 32 s on 16 vCPUs (Intel Xeon)."]}}